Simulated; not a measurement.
{"formula": "Rb2TiW3O12", "space_group": "C2", "property": "effective masses", "method": {"name": "r²SCAN without spin–orbit coupling or phonons, as the bare bands' conductivity masses, averaged over each edge's carriers at 300 K", "program": "The DFT code and BoltzTraP2 26.3.1"}, "notes": ["A carrier's mass is the harmonic mean over directions.", "The distance to the next band is the least at one k-point, among the states within 0.1 eV of the edge.", "Spin–orbit coupling on its heavy atoms can change the masses markedly.", "Coordinates of k are in the reciprocal axes of the conventional cell.", "The remaining notes are on the crystal's structure and ground state.", "In a wide-gap oxide of Ti, V, Nb, Ta, Mo or W, the gap in r²SCAN is typically 0 to 15% below the measured edge of absorption, by our tests."], "caution": "Some of these results are doubtful; see the notes after them.", "structure": {"cell": {"a": 12.264, "b": 7.412, "c": 7.173, "beta": 123.64}, "sites": [["Rb", "4c", 0.136, 0, 0.377], ["Ti", "2a", 0, 0.571, 0], ["W", "2b", 0, 0.5191, 0.5], ["W", "4c", 0.2494, 0.2737, 0.0203], ["O", "4c", 0.0594, 0.5628, 0.3144], ["O", "4c", 0.1267, 0.361, 0.6862], ["O", "4c", 0.1306, 0.732, 0.6847], ["O", "4c", 0.1266, 0.3779, 0.0569], ["O", "4c", 0.1283, 0.7478, 0.0595], ["O", "4c", 0.1822, 0.0505, 0.9402]], "relaxed_in": "r²SCAN", "starting_structure": "a calculated one from the Materials Project"}, "values": {"electron_mass_mₑ": 3.8, "electron_masses_by_direction_mₑ": {"at 14° from the normal to the ab plane": 2.6, "along b": 2.8, "at 14° from a": 18}, "electron_density_of_states_mass_mₑ": 5.8, "effective_density_of_conduction_states_at_300_K_per_cm3": 3.5e+20, "conduction_bottom_at": "zone-boundary point k = (1, 0, 0)", "distance_to_the_next_conduction_band_eV": 0.14, "hole_mass_mₑ": 3.4, "hole_masses_by_direction_mₑ": {"at 11° from a": 1.8, "along b": 6.2, "at 11° from the normal to the ab plane": 7.2}, "hole_density_of_states_mass_mₑ": 5.1, "effective_density_of_valence_states_at_300_K_per_cm3": 2.9e+20, "valence_top_at": "zone-boundary point k = (1, 0, −0.5)", "distance_to_the_next_valence_band_eV": 0.03}, "ground_state": {"method": "r²SCAN", "program": "dft", "energy_above_hull_meV_per_atom": 0, "magnetic_order": "none"}, "notes_on_the_results": {"on_the_method": {"known_error": "We have no test on bands as narrow as its electrons' and holes', whose masses depend strongly on the functional, and whose real carriers often hop as small polarons."}}, "run_times": {"this_property": ["r²SCAN single point with band energies, 5 runs (18 atoms, 36 k-points): from 14 s (bands at 57 k-points) to 59 s (bands at 320 k-points) on 16 vCPUs (Intel Xeon), summing to 3.9 min.", "BoltzTraP2, band interpolation and Boltzmann transport (18 atoms, 9 bands, 584 irreducible k-points): 8 s on 4 vCPUs (AMD EPYC).", "Together these used 63 vCPU-minutes."]}}